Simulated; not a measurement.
{"formula": "Ti2Pd2Pt5", "space_group": "C2/m", "property": "electric field gradients and quadrupole couplings", "method": {"name": "r²SCAN", "program": "our DFT code", "known_error": "These runs use's own PAW data, which differ from the ground state's."}, "notes": ["The gradients are for atoms at rest. Vzz is the tensor's principal value of largest size. A coupling is the size of eQVzz/h, for the isotope's tabulated quadrupole moment Q (Stone, IAEA, INDC(NDS)-0833, 2021). A site's number counts its element's sites in the structure's order.", "Spin–orbit coupling is left out, which can move the gradients at and beside Pt. In our tests it moved some heavy elements' by next to nothing, and Bi's in Bi₂Se₃ by over half."], "caution": "Some of these results are doubtful; see the notes after them.", "structure": {"cell": {"a": 8.941, "b": 3.819, "c": 8.411, "beta": 108.91}, "sites": [["Ti", "4i", 0.003, 0, 0.3262], ["Pd", "4i", 0.3344, 0, 0.7788], ["Pt", "2a", 0, 0, 0], ["Pt", "4i", 0.3389, 0, 0.4458], ["Pt", "4i", 0.3407, 0, 0.1206]], "relaxed_in": "r²SCAN", "starting_structure": "a calculated one from the Alexandria database"}, "values": {"sites": {"Ti": {"Vzz_1e21_V_per_m2": 1.7, "asymmetry": 0.44, "isotope": "49Ti", "quadrupole_coupling_size_MHz": 10.1, "highest_NQR_line_MHz": 2.13}, "Pd": {"Vzz_1e21_V_per_m2": -3.56, "asymmetry": 0.74, "isotope": "105Pd", "quadrupole_coupling_size_MHz": 56.8, "highest_NQR_line_MHz": 15.7}, "Pt1": {"Vzz_1e21_V_per_m2": 13.6, "asymmetry": 0.02, "Vzz_axis": "at 13° to its shortest bond (to Ti)"}, "Pt2": {"Vzz_1e21_V_per_m2": -10.9, "asymmetry": 0.76, "Vzz_axis": "along its bonds to Pt and Ti"}, "Pt3": {"Vzz_1e21_V_per_m2": -8.86, "asymmetry": 0.08, "Vzz_axis": "at 90° to its shortest bond (to Ti)"}}}, "ground_state": {"method": "r²SCAN", "program": "our DFT code", "energy_above_hull_meV_per_atom": 84, "magnetic_order": "none"}, "notes_on_the_results": {"notes": ["By Löwdin's projections in our DFT code, Pt1's d orbitals hold 8.99 electrons, and dxy + dx²−y² − (dxz + dyz)/2 − dz² is +0.07, with z along the axis of Vzz; Pt2's d orbitals hold 8.97 electrons, and dxy + dx²−y² − (dxz + dyz)/2 − dz² is −0.03, with z along the axis of Vzz; Pt3's d orbitals hold 9.00 electrons, and dxy + dx²−y² − (dxz + dyz)/2 − dz² is +0.02, with z along the axis of Vzz. These counts move charge from anions to cations, so they compare only between sites with like neighbours, and to about 0.03 electron. A positive imbalance makes Vzz more positive, but uneven p orbitals, which aren't counted, often outweigh it.", "The gradient at Pd, Pt1, Pt2 and Pt3 is what is left of large parts that cancel. In our repeats of gradients over 0.3 × 10²¹ V/m² that passed our other checks, our DFT code's and VASP's sizes differed by over a quarter at 3 of 36 sites of Pd.", "At Ti and Pd, a coarser mesh of k-points may change the gradient by up to a quarter, or by 0.04 × 10²¹ V/m² where it is small.", "We haven't compared a gradient at Pt1, Pt2 and Pt3 with measurement, so the known error doesn't cover it."]}, "run_times": {"this_property": ["Our DFT code, r²SCAN single point with electric field gradients (9 atoms, 3,000 k-points): 91 s on 16 vCPUs (Intel Xeon).", "Our DFT code, r²SCAN single point with electric field gradients on a coarser k-mesh as a check (9 atoms, 1,512 k-points): 3.0 min on 4 vCPUs (Intel Xeon).", "Our DFT code, r²SCAN single point (9 atoms, 675 k-points): 26 s on 16 vCPUs (Intel Xeon).", "Together these used 43 vCPU-minutes."]}}